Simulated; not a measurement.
{"formula": "Na2NiS2", "space_group": "Cmc2_1", "property": "spin–orbit splittings at the band edges", "method": {"name": "r²SCAN with spin–orbit coupling", "program": "dft", "known_error": "In our tests on 11 semiconductors with no atom heavier than tellurium, r²SCAN's split-off energies were typically 5% under the measured ones (in Carrier and Wei, arXiv:cond-mat/0403409), while its gaps are usually too narrow, and its spin splittings have had only one test against measurement (Sakano et al., arXiv:1205.3005)."}, "notes": ["The bands, and so the gap, were made self-consistent with spin–orbit coupling, with no atom moved.", "Coordinates of k are in the reciprocal axes of the conventional cell."], "structure": {"cell": {"a": 3.35, "b": 10.328, "c": 10.736}, "sites": [["Na", "4a", 0, 0.0706, 0], ["Na", "4a", 0, 0.3275, 0.208], ["Ni", "4a", 0, 0.3682, 0.871], ["S", "4a", 0, 0.05, 0.2603], ["S", "4a", 0, 0.2124, 0.4828]], "relaxed_in": "r²SCAN", "starting_structure": "a calculated one from the Open Quantum Materials Database"}, "values": {"r²SCAN_gap_without_the_coupling_eV": 0.91, "r²SCAN_gap_with_the_coupling_eV": 0.9, "valence_top_at": "zone-boundary point k = (0, 1, 0)", "conduction_bottom_at": "near k = (0.25, 0.08, 0)", "valence_spin_splitting_meV": 0, "valence_spin_splitting_coefficient_α_eV_Å": "under 0.05", "conduction_spin_splitting_meV": 1}, "ground_state": {"method": "r²SCAN", "program": "dft", "energy_above_hull_meV_per_atom": 0, "magnetic_order": "none"}, "notes_on_the_results": {"notes": ["Without the coupling, neither edge is a threefold level that lies clear of the other bands, so no split-off energy is given.", "Spins at the valence edge: the band's two branches lie within 1 meV of each other. Near the zone-boundary point k = (0, 1, 0) they have no splitting that is linear in k, or one with a coefficient under 0.05 eV Å. The fit gives about 0.023, which is too small to be resolved here.", "Spins at the conduction edge: the band's two branches lie within 1 meV of each other. The edge is a valley away from the k-points at which time reversal makes them meet, so it has no linear coefficient.", "The remaining notes are on the crystal's structure and ground state.", "At its size, the gap in r²SCAN is typically 20 to 40% too narrow, by our tests, and can be under half the real one."]}, "run_times": {"this_property": ["r²SCAN+SOC single point with band energies (10 atoms, 80 k-points, with a search for the band edges over many further k-points): 26 s on 16 vCPUs (AMD EPYC)."]}}